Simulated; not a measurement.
{"formula": "CsCuUSe3", "space_group": "Cmcm", "property": "surface energy and band edges", "of": {"face": "(1 0 0)", "termination": "CsCuUSe3, with CsCuUSe3 at 2.05 Å beneath it as cut"}, "method": {"name": "r²SCAN+rVV10 on a slab", "program": "dft", "known_error": "Magnets with a gap are untested, and on ten faces of other crystals ionisation energies were on average 0.8 eV too low in r²SCAN and 0.4 eV off in HSE06, and up to 1.7 and 1.1 too low."}, "notes": ["The slab was started in the crystal's magnetic order, and no other was tried at the face.", "Its f electrons can settle in other orbitals than the crystal's, which isn't checked directly. In our tests that moved a metal's surface energy by about 0.1 J/m², and made an oxide's far too high.", "The band edges are the crystal's own, and leave out the face's states in the gap.", "The moments are sizes, for each element's outermost atoms, however deep those lie. Each is within a sphere whose radius is about 0.4 of its atom's shortest bond, so a change in that bond at the face changes the value by that alone.", "The cut breaks 7.1 Cs–Se (3.58 to 3.64 Å), 4.7 U–Se (2.86 Å) and 2.4 Cu–Se (2.50 Å) bonds per nm², for the two new faces together.", "The slab's atoms weren't shaken in DFT, so any distortion that orders the orbitals at the face may have been missed. In our tests with a U on six faces whose ions have a choice of orbitals, shaking lowered two surface energies, by 12 and 23%.", "The slab is bare and stoichiometric. A learned potential (PET-OMat) chose its cut and starting positions, from which r²SCAN+rVV10 relaxed it, with its middle held. A reconstruction may have been missed.", "The remaining notes are on the crystal's structure and ground state.", "A partly filled 5f shell has several states in r²SCAN, and a calculation can end in one that is up to 0.1 eV per atom above the lowest, with another gap and another ranking of the magnetic orders.", "The ground state's moments on uranium are the spins alone, without the orbital moments that spin–orbit coupling brings. The real moments on uranium, and their order, may be quite different, or they may vanish.", "r²SCAN puts the filled 5f levels of uranium too high and the empty ones too low, so the real gap may be much wider than r²SCAN's.", "With spin–orbit coupling a gap in r²SCAN+rVV10 is usually too narrow, so it needn't be nearer the real one than the gap without.", "r²SCAN+rVV10 can choose the wrong magnetic order, or give one to a crystal that really has none."], "caution": "Some of these results are doubtful; see the notes after them.", "structure": {"cell": {"a": 4.11, "b": 15.735, "c": 10.737}, "sites": [["Cs", "4c", 0, 0.259, 0.25], ["Cu", "4c", 0, 0.5358, 0.25], ["U", "4a", 0, 0, 0], ["Se", "4c", 0, 0.9456, 0.25], ["Se", "8f", 0, 0.3808, 0.5603]], "relaxed_in": "r²SCAN+rVV10", "starting_structure": "a measured one from the Crystallography Open Database", "slab": {"atoms": 108, "thickness_A": 18.5, "surface_cell": {"a": 10.74, "b": 15.73, "gamma": 90.0}}}, "values": {"surface_energy_J_per_m2": 0.73, "ionisation_energy_eV": 4.08, "electron_affinity_eV": 3.64, "gap_at_face_eV": 0.15, "filled_surface_states_above_valence_top_eV": 0.18, "empty_surface_states_below_conduction_bottom_eV": 0.11, "tensile_surface_stress_averaged_over_directions_N_per_m": 0.1, "outer_atoms_move_out_from_slab_middle_A": {"Cu": -0.61, "Se": {"least": -0.17, "greatest": 0.27}, "Cs": 0.21, "U": -0.25}, "moment_within_spheres_of_topmost_atoms_μB": {"U": 2.48}, "their_moment_within_spheres_in_the_crystal_μB": {"U": 2.01}}, "ground_state": {"method": "r²SCAN+rVV10", "program": "dft", "energy_above_hull_meV_per_atom": 0, "magnetic_order": "ferromagnetic", "kind_of_order_is_decided_in_this_method": false}, "notes_on_the_results": {"notes": ["Those differ slightly, which adds to the error of any difference between the runs, and can by itself fail a check.", "A calculation of the band edges in HSE06 failed.", "The values leave out spin–orbit coupling, which takes the crystal's gap from 0.44 to 0.31 eV, and can move both band edges.", "The remaining notes are on the crystal's structure and ground state.", "The magnetic order is undecided, since the lowest states are too close to rank with confidence."]}, "run_times": {"this_property": ["The learned potential PET-OMat, first guess at the structure, which DFT may not use (12 atoms): 9 s on 4 vCPUs (AMD EPYC).", "The learned potential PET-OMat, screening and relaxations of candidate slabs, 3 runs (at most 96 atoms): from 27 s (1 face) to 5.3 min (14 faces) on 16 vCPUs, summing to 6.4 min.", "r²SCAN+rVV10 relaxation in a fixed cell, 10 runs (spin-polarised, cell with vacuum): from 47 s (36 atoms, 18 k-points, 2 steps) to 4.6 min (48 atoms, 27 k-points, 5 steps) on 16 vCPUs, summing to 20 min.", "r²SCAN+rVV10 single point, 18 runs (spin-polarised): from 15 s (12 atoms, 105 k-points) to 17 min (24 atoms, 98 k-points, cell with vacuum) on 16 vCPUs, summing to 49 min.", "r²SCAN+rVV10 single point with band energies, 3 runs (spin-polarised): from 10 s (12 atoms, 81 k-points, bands at 1 k-point) to 89 s (36 atoms, 21 k-points, bands at 21 k-points, cell with vacuum) on 16 vCPUs (AMD EPYC), summing to 2.9 min.", "r²SCAN+rVV10 single point with band energies (12 atoms, 24 k-points, bands at 1 k-point, spin-polarised): 60 s on 4 vCPUs (Intel Xeon).", "HSE06 single point with band energies, 2 runs (12 atoms, 24 k-points, bands at 2 k-points, spin-polarised): 14 to 23 min each on 16 vCPUs (AMD EPYC).", "PBEsol+U single point, 2 runs (12 atoms, 10 k-points, spin-polarised): 12 s to 3.4 min each on 4 vCPUs (AMD EPYC).", "PBEsol+U search for the lowest filling of the orbitals (12 atoms, 10 k-points, spin-polarised, light settings): 4.6 min on 4 vCPUs (AMD EPYC).", "r²SCAN+rVV10 single point (24 atoms, 8 k-points, spin-polarised, cell with vacuum): 1.8 min on 16 vCPUs (AMD EPYC).", "r²SCAN+rVV10 single point, 3 runs (spin-polarised, cell with vacuum): from 27 min (72 atoms, 4 k-points) to 3.0 h (108 atoms, 24 k-points) on 32 vCPUs (Intel Xeon), summing to 4.2 h.", "HSE06 single point, 2 runs (spin-polarised, cell with vacuum): 94 min (12 atoms, 15 k-points) and 4.5 h (24 atoms, 8 k-points) on 16 vCPUs (AMD EPYC).", "HSE06 single point, unfinished, 2 runs (24 atoms, spin-polarised, cell with vacuum): 5.0 h (8 k-points) and 5.0 h (10 k-points) on 16 vCPUs (AMD EPYC).", "r²SCAN+rVV10 relaxation in a fixed cell, 3 runs (spin-polarised, cell with vacuum): from 42 min (72 atoms, 12 k-points, 3 steps) to 2.3 h (108 atoms, 12 k-points, 5 steps) on 32 vCPUs (Intel Xeon), summing to 4.3 h.", "r²SCAN+rVV10 single point with band energies (108 atoms, 24 k-points, bands at 12 k-points, spin-polarised, cell with vacuum): 3.2 h on 32 vCPUs (Intel Xeon).", "HSE06 single point, with its SCF unconverged, 2 runs (72 atoms, 4 k-points, spin-polarised, cell with vacuum): 98 min to 1.9 h each on 32 vCPUs (Intel Xeon).", "Together these used 778 vCPU-hours.", "These runs were for 5 cuts of its faces together."]}}